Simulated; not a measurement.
{"formula": "Y2CuGe2", "space_group": "C2/m", "property": "Bader charges", "method": {"name": "r²SCAN, with Bader's analysis of the density", "program": "our DFT code", "known_error": "In our tests on over 100 crystals, our DFT code's and VASP's mean charges of an element differed by 0.01 e in the median, and by about 0.3 e at most, in perchlorates, where our DFT code's match a calculation with all the electrons."}, "notes": ["Sites are numbered by element in the order of the structure's list, and are given only where an element's atoms differ by 0.05 e or more.", "A Bader charge is not an oxidation state: in a salt it's usually smaller, and in an alloy it also counts how the atoms share the space.", "Our own script averages the atoms' charges, and gives any maximum of the density on a bond between two like atoms of a non-metal or metalloid to those atoms.", "Electrons between the atoms, as in an electride, count as an atom's unless the density has a maximum there.", "The remaining notes are on the crystal's structure and ground state.", "r²SCAN can give a metal moments that are too large, or that the real one lacks, and can choose the wrong order."], "caution": "The crystal's structure or ground state is in some doubt; see the notes after the results.", "values": {"mean_charges_e": {"Y": 1.56, "Cu": -0.45, "Ge": -1.34}, "charges_of_unlike_sites_e": {"Y1": 1.61, "Y2": 1.51, "Ge1": -1.03, "Ge2": -1.64}, "mean_basin_volumes_Å3": {"Y": 16.6, "Cu": 16.6, "Ge": 25.5}}, "structure": {"cell": {"a": 10.571, "b": 4.227, "c": 10.252, "beta": 118.17}, "sites": [["Y", "4i", 0.0073, 0, 0.3291], ["Y", "4i", 0.1878, 0, 0.1035], ["Cu", "4i", 0.2788, 0, 0.6461], ["Ge", "4i", 0.354, 0, 0.4325], ["Ge", "4i", 0.4826, 0, 0.1189]], "relaxed_in": "r²SCAN", "starting_structure": "a calculated one from the Alexandria database"}, "ground_state": {"method": "r²SCAN", "program": "our DFT code", "energy_above_hull_meV_per_atom": 47, "magnetic_order": "ferromagnetic", "kind_of_order_is_decided_in_this_method": false}, "notes_on_the_results": {"notes": ["The remaining notes are on the crystal's structure and ground state.", "The magnetic order is undecided, since the lowest states are too close to rank with confidence."]}, "run_times": {"this_property": ["Our DFT code, r²SCAN single point with Bader charges (10 atoms, 512 k-points, spin-polarised): 79 s on 16 vCPUs (AMD EPYC)."]}}